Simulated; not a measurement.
{"formula": "BeGeN2", "space_group": "I-42d", "property": "point defect", "of": {"defect": "interstitial H"}, "method": {"name": "r²SCAN supercell at one k-point, searched from several starting structures in PBEsol, corrected for its size, and set against HSE06's band edges", "program": "VASP 6.6.1, with our DFT code for the band edges and the permittivity, and pydefect 0.10.1 for the correction", "known_error": "Hydrogen's levels were 0.07 eV from measured ones on average in eight semiconductors, though in wide gaps it came out deep where a shallow state is also seen; formation energies were 0.5 eV off for Schottky and Frenkel pairs, nearly all in halides, and a like calculation of neutral oxygen vacancies was 0.8 eV off."}, "notes": ["Charges from +1 to −1 were calculated, in a supercell of 96 atoms whose images lie 9.8 Å apart. There, at one mean-value k-point, away from Γ, VASP relaxed nine defect structures with PBEsol, and then, with r²SCAN, the best at each charge that the defect held. A relaxation stops, often at its first step in the second functional, once it is predicted to gain under 4 meV more in the first or 8 meV in the second, and that gain is counted. One that runs out of steps may have up to 50 meV left. The size correction (after Kumagai and Oba) uses a static permittivity of 8.9 to 9.5 by axis.", "Only its likeliest places were calculated, so a lower one may have been missed. Only the nearest neighbours are listed, so longer bonds may be left out. HSE06 often makes so wide a gap too narrow, by a few tenths of an eV or, in the widest, by over 2 eV, so levels may lie further from one edge or both than is given, and one just inside the true gap may be missed. The edges' error also passes into the formation energies of charged states, and of those with a shallow or localised carrier.", "The remaining notes are on the crystal's structure and ground state.", "The gap in r²SCAN is typically 20 to 30% too narrow, by our tests."], "caution": "Some of these results are doubtful; see the notes after them.", "structure": {"cell": {"a": 4.177, "c": 8.429}, "sites": [["Be", "4a", 0, 0, 0], ["Ge", "4b", 0, 0, 0.5], ["N", "8d", 0.2321, 0.25, 0.125]], "relaxed_in": "r²SCAN", "starting_structure": "a calculated one from the Alexandria database"}, "values": {"host_band_gap_eV": 4.46, "stable_charges": [1, -1], "further_charges_may_be_stable": true, "transition_levels": [{"charges": "+1/-1", "above_valence_band_eV": 3.3, "below_conduction_band_eV": 1.16}], "formation_energy_with_fermi_level_at_valence_band_top_eV": {"+1": -0.21, "-1": 6.39}, "formation_energy_with_fermi_level_in_mid_gap_eV": 2.02, "growth_for_these_energies": {"favours_the_defect": "most", "chemical_potentials_from_elements_at_0_K_eV": {"H": -0.71}, "in_equilibrium_with": ["H₂ gas at 1000 K and 1 bar"]}}, "ground_state": {"method": "r²SCAN", "program": "our DFT code", "energy_above_hull_meV_per_atom": 0, "magnetic_order": "none"}, "notes_on_the_results": {"notes": ["Aligned by the mean electrostatic potential, HSE06's valence-band top lies 0.60 eV below r²SCAN's, and its conduction-band bottom 0.07 eV above r²SCAN's, whose gap is 3.79 eV with the supercell's settings. Unless it is said below, a deep level stays put while those edges move, so its depth changes by that edge's shift.", "The level (+1/−1) is where those two charges cross, but the charge 0 may be stable between them, since the search for a trapped electron found only one that has at most a quarter of its orbital on any one atom, and whose depth this method can't give. Such a carrier can still be a small polaron that one atom shares with its neighbours. By r²SCAN or r²SCAN+rVV10, with the self-interaction taken out, most that we examined had over two thirds of their orbital on seven atoms. The charge of −1 may not be stable at all, since the state at a charge of 0 may lie lower.", "At a charge of +1, it has 1 N at 1.01 Å. At a charge of −1, it has 2 Ge at 1.67 Å and 2 Be at 1.79 Å.", "These further numbers aren't settled. A state at a charge of 0 isn't counted, since a carrier might trap itself more deeply. If it is counted, then by r²SCAN's own states, at +1, 0 and −1, the metastable (+1/0) lies 0.23 eV below the conduction-band bottom. At a charge of 0 the search for a trapped electron found one that is bound by 0.51 eV, but only 16% of it lies on its leading atom. The distortion that traps the electron costs 1.31 eV, so that its light would peak at 2.64 eV.", "H₂ is taken as no richer than at 1000 K and 1 bar, and all else is at 0 K. With the Fermi level less than 0.21 eV above the valence-band top its energy is below zero, so it would form until it had pushed the Fermi level back.", "Another form of this crystal is 3 meV per atom lower, so this one may be unstable to a distortion that this supercell can't hold."]}, "run_times": {"this_property": ["Our DFT code, r²SCAN single point (8 atoms, 128 k-points): 6 s on 4 vCPUs (AMD EPYC).", "Our DFT code, HSE06 single point with band energies (8 atoms, 75 k-points, bands at 1 k-point): 10 s on 16 vCPUs (AMD EPYC).", "Our DFT code, r²SCAN single point with band energies (8 atoms, 245 k-points, bands at 4 k-points): 4 s on 4 vCPUs (AMD EPYC).", "Our DFT code, r²SCAN DFPT Γ-point phonons, permittivity and Born charges with their ground state (8 atoms, 128 k-points, further k-points of its own for the field's response): 21 s on 4 vCPUs (AMD EPYC).", "pydefect, finite-size charge corrections, 13 runs: 2 to 4 s each on 4 vCPUs (AMD EPYC), summing to 34 s.", "Its runs, timed or not, include those on the perfect crystal, and any on an element, but not those behind its hull of competing phases."]}}